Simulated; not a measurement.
{"formula": "Ca4HoO(BO3)3", "space_group": "Cm", "property": "refractive index and optical absorption", "method": {"name": "r²SCAN by independent particles, moved to HSE06's gap, without excitons, local fields, phonons or spin–orbit coupling", "program": "our DFT code"}, "notes": ["The 4f electrons of Ho are held in the core, so every transition from or to them is missing, and the real crystal can absorb light below these onsets.", "The onsets share the error of HSE06's gap. In our tests on 19 crystals other than halides to which it gave over 6 eV, HSE06 missed the measured gap, mostly an edge of absorption, by 0.65 eV on average, and was usually too narrow.", "The remaining notes are on the crystal's structure and ground state.", "Ho is calculated as trivalent, with its 4f electrons held in the core, so their moment and levels are left out. Its PAW file is pslibrary's, regenerated with an added f projector that was set by agreement with VASP.", "The gap in r²SCAN is usually too narrow, but the 4f levels that are left out, above all Pr's and Tb's, can really lie inside a wide gap, and make the real one narrower still."], "structure": {"cell": {"a": 8.05, "b": 15.956, "c": 3.514, "beta": 101.18}, "sites": [["Ca", "4b", 0, 0.1119, 0], ["Ca", "4b", 0.1198, 0.317, 0.324], ["Ho", "2a", 0.3619, 0, 0.6757], ["B", "2a", 0.7306, 0, 0.3717], ["B", "4b", 0.3078, 0.1936, 0.7534], ["O", "2a", 0.1912, 0, 0.0971], ["O", "2a", 0.556, 0, 0.2751], ["O", "4b", 0.1487, 0.1731, 0.5569], ["O", "4b", 0.3172, 0.4253, 0.42], ["O", "4b", 0.331, 0.2679, 0.9529], ["O", "4b", 0.4432, 0.14, 0.7471]], "relaxed_in": "r²SCAN", "starting_structure": "a calculated one from the Open Quantum Materials Database"}, "values": {"refractive_index_at_long_wavelengths": 1.71, "electronic_permittivity": 2.92, "refractive_index_at_589_nm": 1.73, "refractive_index_at_589_nm_by_polarisation": {"at 19° from c": 1.71, "along b": 1.73, "at 30° from a": 1.74}, "birefringence_at_long_wavelengths": 0.03, "birefringence_at_589_nm": 0.031, "abbe_number": 60, "onset_of_direct_absorption_at_1_per_μm_eV": 6.94, "onset_above_band_gap_eV": 0.7, "onset_of_direct_absorption_at_10_per_μm_eV": 7.63, "direct_absorption_at_589_nm_per_μm": 0, "efficiency_of_an_ideal_solar_cell_0.5_μm_thick_by_direct_absorption_percent": 0.0}, "ground_state": {"method": "r²SCAN", "program": "our DFT code", "energy_above_hull_meV_per_atom": 5, "magnetic_order_without_4f_moments": "none"}, "notes_on_the_results": {"notes": ["Every transition is moved up by 1.11 eV, which makes the least direct gap 6.24 eV, as in HSE06. That is also its band gap.", "The transition across r²SCAN's least direct gap, at Γ, is weak: its Kane energy 2|p|²/m is 0.06 eV, as a mean over polarisations. The first transition at that point whose mean Kane energy is 1 eV or more lies 0.79 eV higher.", "Direct absorption that is under 1 per μm, but can still matter in a thick piece, begins at the least direct gap of 6.24 eV.", "Some polarisation reaches 1 per μm at 6.89 eV, and at 7.01 eV all of them do, a spread of 0.12 eV. The first polarisation lies at 25° from c and the last along a, 77° apart.", "Up to 13 eV, the mean ε₂, smoothed, has peaks of 4.1 at 9.8 eV and 3.8 at 11.8 eV."], "on_the_method": {"known_error": "We have no test with 4f electrons held in the core, and in our tests on 54 other crystals with direct gaps over 1.2 eV, it missed the refractive index measured below the gap by 3% on average."}}, "run_times": {"this_property": ["Our DFT code, HSE06 single point with band energies (18 atoms, 24 k-points, bands at 3 k-points): 63 s on 16 vCPUs (AMD EPYC).", "Our DFT code, r²SCAN single point with independent-particle optics, 2 runs (18 atoms, 81 k-points): 30 s (1 k-point for the optics, 58 empty bands) and 12 min (75 empty bands) on 4 vCPUs (AMD EPYC).", "Together these used 69 vCPU-minutes."]}}